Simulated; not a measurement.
{"formula": "C6H18ClN3O7S", "space_group": "P31c", "property": "Bader charges", "method": {"name": "r²SCAN+rVV10, with Bader's analysis of the density", "program": "our DFT code", "known_error": "In our tests on over 100 crystals, our DFT code's and VASP's mean charges of an element differed by 0.01 e in the median, and by about 0.3 e at most, in perchlorates, where our DFT code's match a calculation with all the electrons."}, "notes": ["Sites are numbered by element in the order of the structure's list, and are given only where an element's atoms differ by 0.05 e or more.", "A Bader charge is not an oxidation state: in a salt it's usually smaller, and in an alloy it also counts how the atoms share the space.", "Our own script averages the atoms' charges, and gives any maximum of the density on a bond between two like atoms of a non-metal or metalloid to those atoms.", "The remaining notes are on the crystal's structure and ground state.", "In a crystal of molecules, the gap in r²SCAN+rVV10 was typically 35 to 45% narrower than by G₀W₀ in our tests."], "structure": {"cell": {"a": 8.295, "c": 9.454}, "sites": [["C", "6c", 0.0001, 0.1795, 0], ["C", "6c", 0.0006, 0.8278, 0.0482], ["H", "6c", 0.0013, 0.2963, 0.556], ["H", "6c", 0, 0.8257, 0.1639], ["H", "6c", 0.0323, 0.6665, 0.3921], ["H", "6c", 0.0362, 0.3328, 0.3295], ["H", "6c", 0.1049, 0.6474, 0.5525], ["H", "6c", 0.125, 0.6641, 0.0145], ["O", "2b", "1/3", "2/3", 0.0604], ["O", "6c", 0.0049, 0.2075, 0.8522], ["O", "6c", 0.1378, 0.5631, 0.2678], ["N", "6c", -0.0019, 0.6578, -0.002], ["S", "2b", "1/3", "2/3", 0.2199], ["Cl", "2b", "1/3", "2/3", 0.6653]], "relaxed_in": "r²SCAN+rVV10", "starting_structure": "a measured one from the Crystallography Open Database"}, "values": {"mean_charges_e": {"C": 0.43, "H": 0.38, "O": -1.32, "N": -1.17, "S": 4.05, "Cl": -0.75}, "charges_of_unlike_sites_e": {"C1": 0.56, "C2": 0.3, "H1": 0.04, "H2": 0.12, "H3": 0.5, "H4": 0.63, "H5": 0.49, "H6": 0.51, "O1": -1.41, "O2": -1.19, "O3": -1.43}, "mean_basin_volumes_Å3": {"C": 6.2, "H": 3.3, "O": 15.6, "N": 12.2, "S": 3.5, "Cl": 35.8}}, "ground_state": {"method": "r²SCAN+rVV10", "program": "our DFT code", "energy_above_hull_meV_per_atom": 119, "magnetic_order": "none"}, "run_times": {"this_property": ["Our DFT code, r²SCAN+rVV10 single point with Bader charges (72 atoms, 81 k-points): 38 s on 16 vCPUs (Intel Xeon)."]}}